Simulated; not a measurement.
{"formula": "Pd5HgAs", "space_group": "P4/mmm", "property": "plasma frequency and Fermi velocity", "method": {"name": "r²SCAN", "program": "The DFT code and BoltzTraP2 26.3.1", "known_error": "In our tests on 28 metals, its plasma frequencies missed the measured ones by 13% in the median and were mostly too high, most of all in the magnets Fe and FeSn, at 1.7 and 2.6 times the measured."}, "notes": ["BoltzTraP2 interpolated the bands from 175 irreducible k-points. The sums over the Fermi surface are at 300 K, without spin–orbit coupling. The plasma frequency is Drude's, unscreened. All electrons are taken to have one mean free path λ, which isn't calculated. Correlations that make electrons heavier are left out."], "values": {"plasma_frequency_eV": 4.92, "rms_fermi_velocity_1e5_m_per_s": 6.54, "resistivity_times_mean_free_path_1e-16_ohm_m2": 14.4, "lowest_plasma_frequency_eV": 4.83, "highest_plasma_frequency_eV": 5.1, "resistivity_times_mean_free_path_along_best_axis_1e-16_ohm_m2": 12.4, "resistivity_times_mean_free_path_along_worst_axis_1e-16_ohm_m2": 15.7}, "structure": {"cell": {"a": 4.017, "c": 7.073}, "sites": [["Pd", "1a", 0, 0, 0], ["Pd", "4i", 0, 0.5, 0.292], ["Hg", "1c", 0.5, 0.5, 0], ["As", "1b", 0, 0, 0.5]], "relaxed_in": "r²SCAN", "starting_structure": "a calculated one from the Materials Project"}, "ground_state": {"method": "r²SCAN", "program": "dft", "energy_above_hull_meV_per_atom": 0, "magnetic_order": "none"}, "notes_on_the_results": {"notes": ["The plasma frequency is 4.83 eV in the ab plane and 5.10 along c, with a root mean square of 4.92.", "The resistivity times λ is 15.7 × 10⁻¹⁶ Ω m² in the ab plane and 12.4 along c, with a harmonic mean of 14.4."]}, "run_times": {"this_property": ["r²SCAN single point with band energies, 2 runs (7 atoms, 384 k-points): 14 s (bands at 75 k-points) and 17 s (bands at 175 k-points) on 4 vCPUs (AMD EPYC).", "r²SCAN single point with band energies (7 atoms, 384 k-points, bands at 320 k-points): 9 s on 16 vCPUs (AMD EPYC).", "BoltzTraP2, band interpolation and Boltzmann transport, 2 runs (7 atoms): 5 s (4 bands, 75 irreducible k-points) and 5 s (5 bands, 175 irreducible k-points) on 4 vCPUs (AMD EPYC).", "Together these used 5.1 vCPU-minutes."]}}